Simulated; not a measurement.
{"formula": "MgPd2In2", "space_group": "P-3m1", "property": "electric field gradients and quadrupole couplings", "method": {"name": "r²SCAN", "program": "our DFT code", "known_error": "In our tests on 74 crystals, 83 quadrupole couplings of various elements lay typically 10% from the measured ones, and within 25% four times in five, though small ones can be far off."}, "notes": ["The gradients are for atoms at rest. Vzz is the tensor's principal value of largest size. A coupling is the size of eQVzz/h, for the isotope's tabulated quadrupole moment Q (Stone, IAEA, INDC(NDS)-0833, 2021).", "Spin–orbit coupling is left out, which can move the gradients at and beside In. In our tests it moved some heavy elements' by next to nothing, and Bi's in Bi₂Se₃ by over half.", "The gradient at Pd is what is left of large parts that cancel. In our repeats of gradients over 0.3 × 10²¹ V/m² that passed our other checks, our DFT code's and VASP's sizes differed by over a quarter at 3 of 36 sites of Pd and 12 of 55 of Pt."], "caution": "Some of these results are doubtful; see the notes after them.", "structure": {"cell": {"a": 4.505, "c": 5.493}, "sites": [["Mg", "1a", 0, 0, 0], ["Pd", "2d", "1/3", "2/3", 0.1504], ["In", "2d", "1/3", "2/3", 0.6508]], "relaxed_in": "r²SCAN", "starting_structure": "a calculated one from the Alexandria database"}, "values": {"sites": {"Mg": {"Vzz_1e21_V_per_m2": 2.42, "asymmetry": 0.0, "isotope": "25Mg", "quadrupole_coupling_size_MHz": 11.6, "highest_NQR_line_MHz": 3.49}, "Pd": {"Vzz_1e21_V_per_m2": -2.63, "asymmetry": 0.0, "isotope": "105Pd", "quadrupole_coupling_size_MHz": 42.0, "highest_NQR_line_MHz": 12.6}, "In": {"Vzz_1e21_V_per_m2": -13.4, "asymmetry": 0.0, "Vzz_axis": "along c (towards a neighbouring Pd)", "isotope": "115In", "quadrupole_coupling_size_MHz": 250, "highest_NQR_line_MHz": 41.7}}}, "ground_state": {"method": "r²SCAN", "program": "our DFT code", "energy_above_hull_meV_per_atom": 0, "magnetic_order": "none"}, "notes_on_the_results": {"notes": ["By Löwdin's projections, In's p orbital along the axis of Vzz holds 0.91 electrons, and the two across it 0.70 each on average. These counts move charge from anions to cations, so they compare only between sites with like neighbours, and to about 0.03 electron. In our tests such counts followed large changes of a gradient, but not always those of about 10%.", "At Mg and Pd, a coarser mesh of k-points may change the gradient by up to a quarter, or by 0.04 × 10²¹ V/m² where it is small."]}, "run_times": {"this_property": ["Our DFT code, r²SCAN single point with electric field gradients (5 atoms, 3,888 k-points): 10 s on 16 vCPUs (AMD EPYC).", "Our DFT code, r²SCAN single point with electric field gradients (5 atoms, 2,304 k-points): 19 s on 4 vCPUs (AMD EPYC).", "Our DFT code, r²SCAN single point (5 atoms, 972 k-points): 12 s on 4 vCPUs (AMD EPYC).", "Together these used 4.7 vCPU-minutes."]}}